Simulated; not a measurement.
{"formula": "Pd3S2", "space_group": "R32", "property": "relaxed structure and formation energy", "method": {"name": "r²SCAN", "program": "dft", "known_error": "On compounds other than oxides and halides in our tests, it missed measured formation enthalpies by 0.06 eV per atom and volumes by 1.6% on average. Its competing phases and elements may have used any of our builds. Put on one zero, their energies agreed within 0.13 meV per atom in nine of ten, but about one magnetic run in fifty ended in another state."}, "notes": ["A learned potential took the relaxation's first steps, and DFT finished it. No distortion of lower symmetry was looked for, except any that an order of spins or orbitals brings, so the crystal may be unstable against one.", "The hull is built from a list of measured and predicted phases of these elements, in the same method. Most of those were relaxed by a learned potential and then loosely by DFT, which in a few left the potential's cell as it was.", "In our tests the cohesive energies of 22 transition metals missed by 0.4 eV per atom on average, and a compound carries its elements' errors in proportion.", "The states at the Fermi level are averaged over about 0.1 eV.", "Our list of phases has no other structure of this formula, so none was compared."], "values": {"formation_energy_eV_per_atom": -0.275, "energy_above_hull_meV_per_atom": 114, "cohesive_energy_eV_per_atom": 3.92, "band_gap_eV": 0.0, "states_at_fermi_level_per_eV_per_atom": 0.36, "unenhanced_sommerfeld_coefficient_mJ_per_K2_per_mol_of_atoms": 0.85, "density_g_per_cm3": 7.41, "volume_Å3_per_atom": 17.17, "magnetic_order": "none", "dimensions_of_bonding": 3, "is_polar": false, "nearest_neighbours_Å": {"Pd–S": 2.43}, "neighbours": {"Pd": "4 S (2 at 2.43 and 2 at 2.46 Å) and 4 Pd (2 at 2.73 and 2 at 2.76 Å)", "S": "6 Pd (3 at 2.43 and 3 at 2.46 Å)"}, "lowest_mixture_of_other_formulas": [{"formula": "Pd16S7", "space_group": "I-43m", "share_of_atoms": 0.511, "formation_energy_eV_per_atom": -0.315, "structure_is_from": "the Materials Project"}, {"formula": "PdS", "space_group": "P4_2/m", "share_of_atoms": 0.489, "formation_energy_eV_per_atom": -0.467, "structure_is_from": "the Materials Project"}], "energy_above_that_mixture_meV_per_atom": 114}, "structure": {"cell": {"a": 6.17, "c": 7.815}, "sites": [["Pd", "9d", 0.7422, 0, 0], ["S", "6c", 0, 0, 0.2409]], "relaxed_in": "r²SCAN", "before_relaxation": {"source": "a calculated one from the Alexandria database", "space_group": "R32", "cell": {"a": 6.207, "c": 7.897}, "sites": [["Pd", "9d", 0.7407, 0, 0], ["S", "6c", 0, 0, 0.2391]]}}, "notes_on_the_results": {"notes": ["Through its 4 S, Pd shares edges with 4 Pd, and corners with 12 Pd (Pd–S–Pd 112 to 129°).", "The formation energy is relative to fcc Pd (ferromagnetic in r²SCAN, unlike the real metal; the moments lower that metal by about 10 meV per Pd atom) and orthorhombic S₈.", "The relaxed crystal is itself among the listed phases, one built by analogy with a form of Ni₃S₂.", "No lower state came from starting with parallel spins."]}, "run_times": {"relaxation_and_ground_state": ["The learned potential PET-MAD, first guess at the structure, which DFT may not use (5 atoms): 11 s on 4 vCPUs (Intel Xeon).", "r²SCAN single point, 5 runs (5 atoms): from 8 s (108 k-points, spin-polarised) to 19 s (1,024 k-points) on 4 vCPUs (AMD EPYC), summing to 61 s.", "r²SCAN relaxation (5 atoms, 500 k-points, 5 steps): 15 s on 4 vCPUs (AMD EPYC).", "r²SCAN relaxation (5 atoms, 1,024 k-points, 4 steps): 7 s on 16 vCPUs (AMD EPYC).", "r²SCAN single point with band energies (5 atoms, 9×9×9 k-mesh, bands at 301 k-points): 23 s on 4 vCPUs (AMD EPYC).", "Together these used 9.2 vCPU-minutes."]}}